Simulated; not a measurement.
{"material": "PdTe on BP(001)", "family": "metallic compounds on III–V and II–VI semiconductors", "design": {"semiconductor": "BP", "face": "(001)", "contact": "PdTe"}, "name": "PdTe on BP(001)", "semiconductor": "BP", "semiconductor_face": "(001)", "contact": "PdTe", "contact_structure": "relaxed from COD 1538227", "contact_space_group": "P6_3/mmc", "spin": "none, so any magnetic order is left out", "terminating_element": null, "segregated_element": null, "method": "Periodic cells of alternating semiconductor and contact, each with two interfaces and its own orientation of the contact, which takes the strain. The learned potential PET-MAD chose each cell's endings and arrangement. Our DFT code then relaxed all but the semiconductor's middle in r²SCAN (PAW, 480 eV). A barrier joins r²SCAN's Fermi level to the bulk's HSE06 band edges through the electrostatic potential in that middle, with spin–orbit coupling in the valence edge. It and the interface energy are means of the cell's two interfaces. The interface energy is against the bulk semiconductor and the strained contact, whose strain energy is the learned potential's, at the chemical potentials given, which are in the middle of any range that is left free, and against the pure element for any added atoms. That with no reservoir has each cell at the potentials that favour it least, of those that the two crystals allow. A relaxation has settled once its forces are under 0.12 eV/Å and the next step promises under 0.03 eV, or once they are under 0.35 eV/Å and two steps have gained under 0.03 eV.", "check_against_measurements": {"summary": "This method failed its comparison with measurements on such contacts. Against 47 published barriers of cleanly laid contacts on III–V crystals, nearly all pure metals and two on an antimony-covered face, it was 0.30 eV off (root mean square), and 0.19 eV too low on average. The difference between two contacts on one crystal was 0.22 eV off, which is worse than the 0.17 eV of predicting none, though the difference between two semiconductors under one metal did beat that. These compounds, the ordered alloys and interface energies are unchecked. So these values are this method's, and aren't known to be a real contact's.", "properties": {}}, "notes": ["with one cell, the barrier is that of the arrangement found, and another search could give a different one", "every interface is clean and at 0 K; the search lets the outer 3 to 4 Å of each crystal mix, which for a reactive metal can take up most or all of the contact, as that may be only 11 Å thick", "the search is short and can miss the lowest arrangement, and the barriers have no image lowering or band bending", "the k-mesh is shifted to leave out the zone's centre, so states at a band's very edge aren't sampled; a negative barrier means that the Fermi level lies in the band, and its size is rough", "VASP supplied the band edges' small steps from the k-mesh to the true extrema, and the spin–orbit shift"], "caution": "Some of these results are doubtful; see the notes after them.", "electron_barrier_eV": 1.39, "hole_barrier_eV": 0.56, "hse06_band_gap_eV": 1.95, "interface_energy_J_per_m2": 0.72, "interface_energy_with_no_reservoir_J_per_m2": 1.39, "values_are": "means over the cells", "cells_without_a_result": 0, "barrier_standard_error_eV": 0.16, "barrier_standard_error_is": "from the difference between a cell's two interfaces", "chemical_potentials_against_the_elements_eV": {"B": -0.48, "P": -0.48, "Pd": -0.36, "Te": -0.36}, "cells": [{"contact_face": "(10-10)", "contact_strains_percent": [5.8, -5.7], "area_angstrom2": 71.9, "formula": "B70P78Pd30Te24", "electron_barrier_eV": 1.39, "hole_barrier_eV": 0.56, "interface_energy_J_per_m2": 0.72, "rough_electron_barriers_at_the_semiconductors_upper_and_lower_faces_from_the_field_in_its_middle_eV": [1.55, 1.23], "k_mesh": [4, 4, 1], "largest_force_eV_per_angstrom": 0.11, "relaxation_settled": true, "thickest_mixed_layer_angstrom": 0.0, "contact_atoms": 54, "contact_atoms_over_3.6_angstrom_from_the_semiconductors": 36, "structure_from_the_learned_potential": {"lattice_angstrom": [[3.205, 6.409, 0.0], [-9.614, 3.205, 0.0], [-5.607, -1.038, 41.021]], "species": ["Te", "Te", "Te", "Te", "Te", "Te", "Pd", "Pd", "Pd", "Pd", "Pd", "Pd", "P", "P", "P", "P", "P", "P", "P", "P", "B", "B", "B", "B", "B", "B", "B", "P", "P", "P", "P", "P", "P", "P", "B", "B", "B", "B", "B", "B", "B", "P", "P", "P", "P", "P", "P", "P", "B", "B", "B", "B", "B", "B", "B", "P", "P", "P", "P", "P", "P", "P", "B", "B", "B", "B", "B", "B", "B", "P", "P", "P", "P", "P", "P", "P", "B", "B", "B", "B", "B", "B", "B", "P", "P", "P", "P", "P", "P", "P", "B", "B", "B", "B", "B", "B", "B", "P", "P", "P", "P", "P", "P", "P", "B", "B", "B", "B", "B", "B", "B", "P", "P", "P", "P", "P", "P", "P", "B", "B", "B", "B", "B", "B", "B", "P", "P", "P", "P", "P", "P", "P", "B", "B", "B", "B", "B", "B", "B", "P", "P", "P", "P", "P", "P", "P", "B", "B", "B", "B", "B", "B", "B", "P", "P", "P", "P", "P", "P", "P", "Pd", "Pd", "Pd", "Pd", "Pd", "Pd", "Te", "Te", "Te", "Te", "Te", "Te", "Pd", "Pd", "Pd", "Pd", "Pd", "Pd", "Te", "Te", "Te", "Te", "Te", "Te", "Pd", "Pd", "Pd", "Pd", "Pd", "Pd", "Te", "Te", "Te", "Te", "Te", "Te", "Pd", "Pd", "Pd", "Pd", "Pd", "Pd"], "cartesian_positions_angstrom": [[-2.333, 2.216, -14.519], [1.515, 3.132, -14.339], [-4.192, 6.407, -14.218], [-5.867, 3.276, -13.51], [-6.344, 9.447, -13.44], [-0.64, 5.962, -13.345], [-8.17, 4.855, -11.898], [-4.461, 8.002, -11.891], [1.518, 4.782, -11.921], [-1.689, 1.422, -11.868], [-4.623, 1.616, -11.753], [-4.427, 4.824, -11.819], [-2.079, 4.823, -11.489], [-7.984, 3.213, -10.251], [-1.608, 3.066, -10.254], [-7.999, 6.425, -10.24], [-4.763, 6.451, -10.208], [1.613, 6.304, -10.191], [-4.783, 3.251, -10.173], [-1.611, 6.468, -10.124], [0.008, 3.194, -9.116], [-6.378, 9.577, -9.1], [-6.397, 6.42, -9.104], [-6.406, 3.24, -9.085], [0.018, 6.365, -9.054], [-3.182, 3.197, -9.062], [-3.207, 6.449, -9.019], [-0.002, 1.586, -7.967], [-6.404, 4.824, -7.946], [-6.39, 8.001, -7.941], [-0.002, 4.77, -7.928], [-3.186, 4.808, -7.92], [-3.2, 1.591, -7.927], [-3.201, 8.051, -7.913], [-8.012, 4.813, -6.815], [1.614, 4.797, -6.808], [-1.592, 1.592, -6.805], [-4.798, 4.812, -6.806], [-1.592, 4.806, -6.786], [-4.799, 1.609, -6.787], [-4.803, 8.02, -6.792], [-1.598, 3.197, -5.67], [-1.598, 6.41, -5.66], [-8.01, 6.406, -5.671], [1.607, 6.4, -5.672], [-4.8, 3.215, -5.662], [-4.8, 6.412, -5.67], [-8.011, 3.212, -5.67], [0.003, 0.001, -4.535], [0.002, 3.203, -4.534], [-6.405, 3.209, -4.533], [-6.401, 6.408, -4.536], [0.007, 6.41, -4.532], [-3.198, 3.203, -4.53], [-3.201, 6.409, -4.53], [0.0, 1.602, -3.399], [0.0, 4.807, -3.399], [-6.409, 4.807, -3.399], [-6.409, 8.012, -3.399], [-3.205, 1.602, -3.399], [-3.205, 4.807, -3.399], [-3.205, 8.012, -3.399], [-4.807, 8.012, -2.266], [-8.012, 4.807, -2.266], [-4.807, 1.602, -2.266], [-4.807, 4.807, -2.266], [1.602, 4.807, -2.266], [-1.602, 1.602, -2.266], [-1.602, 4.807, -2.266], [-8.012, 3.205, -1.133], [-8.012, 6.409, -1.133], [-4.807, 3.205, -1.133], [-4.807, 6.409, -1.133], [1.602, 6.409, -1.133], [-1.602, 3.205, -1.133], [-1.602, 6.409, -1.133], [-3.205, 6.409, 0.0], [-6.409, 3.205, 0.0], [0.0, 6.409, 0.0], [-3.205, 3.205, 0.0], [-6.409, 6.409, 0.0], [-9.614, 3.205, 0.0], [0.0, 3.205, 0.0], [-3.205, 8.012, 1.133], [-6.409, 4.807, 1.133], [-3.205, 1.602, 1.133], [-3.205, 4.807, 1.133], [-6.409, 8.012, 1.133], [0.0, 1.602, 1.133], [0.0, 4.807, 1.133], [-1.602, 4.807, 2.266], [-4.807, 1.602, 2.266], [1.602, 4.807, 2.266], [-1.602, 1.602, 2.266], [-4.807, 4.807, 2.266], [-4.807, 8.012, 2.266], [-8.012, 4.807, 2.266], [-1.602, 6.409, 3.399], [-4.807, 3.205, 3.399], [1.602, 6.409, 3.399], [-1.602, 3.205, 3.399], [-4.807, 6.409, 3.399], [-8.012, 3.205, 3.399], [1.602, 3.205, 3.399], [-0.002, 3.209, 4.538], [-0.001, 6.412, 4.539], [-6.41, 6.412, 4.533], [-9.615, 3.202, 4.536], [-3.204, 3.208, 4.538], [-3.202, 6.411, 4.539], [-6.409, 3.207, 4.536], [-0.006, 4.811, 5.673], [-3.204, 1.605, 5.667], [-6.416, 8.009, 5.667], [-0.008, 1.606, 5.663], [-3.2, 4.807, 5.674], [-3.196, 8.011, 5.668], [-6.405, 4.812, 5.664], [-8.014, 4.817, 6.794], [-4.807, 8.006, 6.794], [1.596, 4.817, 6.81], [-4.804, 4.797, 6.807], [-1.593, 8.0, 6.809], [-1.608, 1.614, 6.81], [-1.602, 4.809, 6.819], [-8.012, 3.207, 7.91], [-4.798, 6.399, 7.932], [1.591, 3.216, 7.938], [-4.798, 3.184, 7.941], [1.588, 6.429, 7.945], [-1.596, 6.405, 7.961], [-1.61, 3.211, 7.962], [-6.414, 3.161, 9.034], [0.003, 0.053, 9.033], [-6.408, 6.415, 9.036], [-3.204, 6.384, 9.09], [-0.005, 3.23, 9.098], [0.001, 6.417, 9.121], [-3.21, 3.196, 9.116], [-6.41, 8.069, 10.112], [-6.406, 4.762, 10.112], [-3.222, 7.981, 10.218], [0.004, 1.633, 10.229], [-3.2, 4.795, 10.272], [-0.006, 4.819, 10.28], [-3.206, 1.602, 10.291], [-4.872, 8.022, 11.29], [-7.951, 4.805, 11.28], [1.676, 4.841, 11.308], [-4.873, 4.781, 11.304], [-1.649, 7.992, 11.4], [-1.57, 1.618, 11.426], [-1.611, 4.804, 11.468], [-7.575, 6.421, 12.322], [-5.228, 6.397, 12.338], [-8.014, 3.217, 12.431], [1.651, 6.394, 12.523], [-4.866, 3.209, 12.481], [-1.741, 6.414, 12.616], [-1.479, 3.204, 12.634], [0.658, 3.233, 14.094], [-3.871, 6.515, 14.137], [-6.478, 3.097, 14.1], [-9.527, 3.42, 14.12], [0.031, 6.423, 14.158], [-3.294, 2.957, 14.133], [-6.457, 6.693, 15.434], [-1.94, 7.62, 15.617], [-1.234, 2.298, 15.7], [-7.835, 3.497, 16.523], [-3.686, 4.686, 16.687], [0.616, 5.538, 16.758], [-5.422, 2.873, 17.745], [-1.257, 3.909, 17.851], [-6.478, 8.248, 17.605], [-2.214, 6.486, 18.156], [-1.268, 1.077, 18.146], [-6.506, 5.445, 17.902], [-3.567, 1.762, 19.294], [0.71, 2.709, 19.232], [-4.618, 7.088, 19.17], [-6.084, 3.963, 20.228], [-1.848, 4.94, 20.383], [2.427, 5.974, 20.3], [-4.725, 8.708, 21.332], [-3.729, 3.27, 21.508], [0.599, 4.318, 21.427], [-4.807, 5.891, 21.676], [-0.49, 6.835, 21.776], [-9.16, 4.764, 21.716], [-2.845, 7.541, 22.793], [-1.858, 2.042, 22.989], [-7.143, 6.348, 22.956], [-8.613, 3.219, 23.875], [-4.34, 4.337, 23.931], [-0.174, 5.239, 24.044], [-7.138, 7.941, 25.156], [-6.193, 2.732, 25.12], [-2.011, 3.564, 25.315], [-7.569, 5.186, 25.365], [-2.812, 6.268, 25.152], [-2.11, 0.742, 25.436]]}, "structure_relaxed_in_r2scan": {"lattice_angstrom": [[3.205, 6.409, 0.0], [-9.614, 3.205, 0.0], [-5.037, -1.086, 40.895]], "species": ["Te", "Te", "Te", "Te", "Te", "Te", "Pd", "Pd", "Pd", "Pd", "Pd", "Pd", "P", "P", "P", "P", "P", "P", "P", "P", "B", "B", "B", "B", "B", "B", "B", "P", "P", "P", "P", "P", "P", "P", "B", "B", "B", "B", "B", "B", "B", "P", "P", "P", "P", "P", "P", "P", "B", "B", "B", "B", "B", "B", "B", "P", "P", "P", "P", "P", "P", "P", "B", "B", "B", "B", "B", "B", "B", "P", "P", "P", "P", "P", "P", "P", "B", "B", "B", "B", "B", "B", "B", "P", "P", "P", "P", "P", "P", "P", "B", "B", "B", "B", "B", "B", "B", "P", "P", "P", "P", "P", "P", "P", "B", "B", "B", "B", "B", "B", "B", "P", "P", "P", "P", "P", "P", "P", "B", "B", "B", "B", "B", "B", "B", "P", "P", "P", "P", "P", "P", "P", "B", "B", "B", "B", "B", "B", "B", "P", "P", "P", "P", "P", "P", "P", "B", "B", "B", "B", "B", "B", "B", "P", "P", "P", "P", "P", "P", "P", "Pd", "Pd", "Pd", "Pd", "Pd", "Pd", "Te", "Te", "Te", "Te", "Te", "Te", "Pd", "Pd", "Pd", "Pd", "Pd", "Pd", "Te", "Te", "Te", "Te", "Te", "Te", "Pd", "Pd", "Pd", "Pd", "Pd", "Pd", "Te", "Te", "Te", "Te", "Te", "Te", "Pd", "Pd", "Pd", "Pd", "Pd", "Pd"], "cartesian_positions_angstrom": [[-2.346, 2.209, -14.554], [1.607, 3.114, -14.34], [-4.197, 6.532, -14.255], [-5.831, 3.292, -13.547], [-6.335, 9.618, -13.434], [-0.641, 5.929, -13.298], [-7.823, 4.791, -11.885], [-4.613, 8.03, -11.871], [1.672, 4.782, -11.907], [-1.749, 1.397, -11.902], [-4.668, 1.642, -11.764], [-4.541, 4.871, -11.809], [-2.116, 4.823, -11.518], [-7.977, 3.21, -10.205], [-1.621, 3.06, -10.279], [-7.987, 6.394, -10.244], [-4.785, 6.475, -10.176], [1.611, 6.316, -10.19], [-4.812, 3.258, -10.166], [-1.632, 6.465, -10.142], [0.006, 3.186, -9.141], [-6.391, 9.602, -9.096], [-6.406, 6.424, -9.086], [-6.408, 3.23, -9.058], [0.009, 6.362, -9.073], [-3.199, 3.203, -9.081], [-3.216, 6.453, -9.02], [-0.003, 1.597, -7.966], [-6.409, 4.826, -7.932], [-6.407, 8.011, -7.938], [-0.008, 4.771, -7.944], [-3.194, 4.812, -7.929], [-3.204, 1.592, -7.945], [-3.2, 8.043, -7.902], [-8.018, 4.815, -6.809], [1.602, 4.797, -6.809], [-1.599, 1.593, -6.814], [-4.803, 4.81, -6.801], [-1.601, 4.804, -6.796], [-4.796, 1.608, -6.79], [-4.811, 8.022, -6.794], [-1.607, 3.198, -5.673], [-1.598, 6.41, -5.662], [-8.016, 6.408, -5.667], [1.602, 6.403, -5.674], [-4.805, 3.212, -5.662], [-4.806, 6.413, -5.667], [-8.016, 3.211, -5.668], [-0.0, 0.001, -4.534], [-0.005, 3.203, -4.535], [-6.411, 3.206, -4.532], [-6.41, 6.408, -4.534], [0.005, 6.41, -4.533], [-3.204, 3.205, -4.531], [-3.206, 6.408, -4.533], [0.0, 1.602, -3.399], [0.0, 4.807, -3.399], [-6.409, 4.807, -3.399], [-6.409, 8.012, -3.399], [-3.205, 1.602, -3.399], [-3.205, 4.807, -3.399], [-3.205, 8.012, -3.399], [-4.807, 8.012, -2.266], [-8.012, 4.807, -2.266], [-4.807, 1.602, -2.266], [-4.807, 4.807, -2.266], [1.602, 4.807, -2.266], [-1.602, 1.602, -2.266], [-1.602, 4.807, -2.266], [-8.012, 3.205, -1.133], [-8.012, 6.409, -1.133], [-4.807, 3.205, -1.133], [-4.807, 6.409, -1.133], [1.602, 6.409, -1.133], [-1.602, 3.205, -1.133], [-1.602, 6.409, -1.133], [-3.205, 6.409, 0.0], [-6.409, 3.205, 0.0], [0.0, 6.409, 0.0], [-3.205, 3.205, 0.0], [-6.409, 6.409, 0.0], [-9.614, 3.205, 0.0], [0.0, 3.205, 0.0], [-3.205, 8.012, 1.133], [-6.409, 4.807, 1.133], [-3.205, 1.602, 1.133], [-3.205, 4.807, 1.133], [-6.409, 8.012, 1.133], [0.0, 1.602, 1.133], [0.0, 4.807, 1.133], [-1.602, 4.807, 2.266], [-4.807, 1.602, 2.266], [1.602, 4.807, 2.266], [-1.602, 1.602, 2.266], [-4.807, 4.807, 2.266], [-4.807, 8.012, 2.266], [-8.012, 4.807, 2.266], [-1.602, 6.409, 3.399], [-4.807, 3.205, 3.399], [1.602, 6.409, 3.399], [-1.602, 3.205, 3.399], [-4.807, 6.409, 3.399], [-8.012, 3.205, 3.399], [1.602, 3.205, 3.399], [-0.001, 3.209, 4.535], [0.001, 6.41, 4.534], [-6.409, 6.409, 4.53], [-9.615, 3.204, 4.532], [-3.203, 3.204, 4.534], [-3.202, 6.407, 4.535], [-6.407, 3.207, 4.535], [-0.003, 4.81, 5.674], [-3.206, 1.602, 5.669], [-6.412, 8.008, 5.664], [-0.002, 1.604, 5.664], [-3.199, 4.803, 5.672], [-3.2, 8.009, 5.667], [-6.405, 4.811, 5.668], [-8.012, 4.817, 6.789], [-4.806, 8.007, 6.788], [1.599, 4.821, 6.804], [-4.799, 4.796, 6.801], [-1.595, 8.001, 6.807], [-1.608, 1.616, 6.804], [-1.602, 4.806, 6.819], [-8.019, 3.206, 7.902], [-4.803, 6.4, 7.925], [1.589, 3.216, 7.93], [-4.797, 3.186, 7.937], [1.579, 6.432, 7.939], [-1.6, 6.405, 7.961], [-1.616, 3.208, 7.964], [-6.418, 3.157, 9.021], [-0.004, 0.052, 9.022], [-6.413, 6.414, 9.03], [-3.208, 6.385, 9.09], [-0.006, 3.228, 9.091], [-0.004, 6.418, 9.122], [-3.214, 3.197, 9.12], [-6.414, 8.07, 10.103], [-6.415, 4.754, 10.099], [-3.225, 7.985, 10.212], [0.003, 1.629, 10.213], [-3.21, 4.797, 10.266], [-0.007, 4.816, 10.266], [-3.21, 1.604, 10.287], [-4.873, 8.024, 11.28], [-7.96, 4.799, 11.272], [1.67, 4.842, 11.298], [-4.888, 4.775, 11.294], [-1.653, 7.993, 11.414], [-1.566, 1.628, 11.414], [-1.608, 4.812, 11.464], [-7.603, 6.421, 12.305], [-5.23, 6.396, 12.311], [-8.026, 3.21, 12.41], [1.662, 6.401, 12.483], [-4.895, 3.221, 12.482], [-1.727, 6.411, 12.614], [-1.498, 3.208, 12.61], [0.613, 3.171, 14.078], [-3.826, 6.444, 14.099], [-6.524, 3.086, 14.118], [-9.531, 3.348, 14.119], [0.094, 6.557, 14.146], [-3.32, 3.088, 14.15], [-6.474, 6.602, 15.392], [-1.977, 7.566, 15.584], [-1.275, 2.112, 15.604], [-8.017, 3.33, 16.6], [-3.789, 4.484, 16.659], [0.423, 5.369, 16.796], [-5.678, 2.564, 17.865], [-1.478, 3.595, 17.945], [-6.602, 7.948, 17.727], [-1.924, 6.288, 18.044], [-1.115, 0.874, 18.045], [-6.36, 5.225, 17.734], [-3.383, 1.838, 19.155], [0.866, 2.744, 19.062], [-4.347, 7.057, 19.041], [-6.048, 4.007, 20.221], [-1.73, 4.954, 20.418], [2.6, 5.86, 20.297], [-4.483, 8.456, 21.36], [-3.576, 3.098, 21.559], [0.734, 4.13, 21.433], [-4.289, 5.753, 21.542], [0.074, 6.781, 21.535], [-8.566, 4.628, 21.471], [-2.261, 7.69, 22.665], [-1.276, 2.108, 22.741], [-6.649, 6.414, 22.767], [-8.142, 3.275, 23.805], [-3.887, 4.389, 23.914], [0.272, 5.319, 23.949], [-6.538, 7.9, 25.023], [-5.671, 2.758, 25.102], [-1.524, 3.579, 25.24], [-6.925, 5.224, 25.253], [-2.202, 6.302, 24.97], [-1.395, 0.737, 25.205]]}}], "notes_on_the_results": {"notes": ["in cell 1 the two interfaces together are rich in the semiconductor's anions, as the search could choose among a face's endings and add atoms; a real contact with fewer to draw on could have another barrier", "the search could add or remove atoms at the chemical potentials given, as if from a reservoir, and the interface energy includes what that gained; had the two crystals been their only source, with pure elements left over, the same cells would give 1.39 J/m², or less if those elements reacted in turn"]}, "run_times": ["structure search with the learned potential PET-MAD (202 atoms): 960 s on 16 vCPUs (AMD EPYC).", "r²SCAN relaxation in our DFT code (202 atoms): 564 s on 16 vCPUs (AMD EPYC).", "r²SCAN single point in our DFT code (202 atoms): 1,461 s on 16 vCPUs (AMD EPYC)."]}